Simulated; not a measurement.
{"formula": "Cs2U3O8(TeO3)2", "space_group": "P-1", "property": "effective masses", "method": {"name": "r²SCAN without spin–orbit coupling or phonons, as the bare bands' conductivity masses, averaged over each edge's carriers at 300 K", "program": "The DFT code and BoltzTraP2 26.3.1"}, "notes": ["A carrier's mass is the harmonic mean over directions.", "The distance to the next band is the least at one k-point, among the states within 0.1 eV of the edge.", "A density-of-states mass gives the effective density of states at 300 K, and can lie under the conductivity mass where a band isn't parabolic.", "Values are capped at 50 mₑ. A heavier mass is only rough, and the interpolation's noise can make it far too light.", "In reality an actinide's 5f bands are much changed by spin–orbit coupling and by correlation, which are left out, so the figures for any edge that is made of them are only a rough guide.", "Coordinates of k are in the reciprocal axes of the conventional cell.", "The remaining notes are on the crystal's structure and ground state.", "Where empty 5f levels set the gap, that in r²SCAN can be far narrower than a hybrid functional's, and we haven't tested it against measurement.", "With spin–orbit coupling a gap in r²SCAN is usually too narrow, so it needn't be nearer the real one than the gap without."], "caution": "Some of these results are doubtful; see the notes after them.", "values": {"electron_mass_mₑ": 41, "electron_masses_by_direction_mₑ": {"at 3° from a": 17, "at 14° from [011]": "over 50", "at 7° from [01−1]": "over 50"}, "electron_density_of_states_mass_mₑ": 23, "effective_density_of_conduction_states_at_300_K_per_cm3": 2.7e+21, "conduction_bottom_at": "zone-boundary point k = (0, 0.5, −0.5)", "distance_to_the_next_conduction_band_eV": 0.0, "hole_mass_mₑ": 7.0, "hole_masses_by_direction_mₑ": {"at 21° from [1−10]": 4.7, "at 16° from [110]": 8.1, "at 13° from the normal to the ab plane": 11}, "hole_density_of_states_mass_mₑ": 5.1, "effective_density_of_valence_states_at_300_K_per_cm3": 2.9e+20, "valence_top_at": "Γ", "distance_to_the_next_valence_band_eV": 0.3}, "structure": {"cell": {"a": 7.017, "b": 7.662, "c": 8.616, "alpha": 110.48, "beta": 100.01, "gamma": 99.36}, "sites": [["Cs", "2i", 0.2964, 0.63, 0.1797], ["U", "1a", 0, 0, 0], ["U", "2i", 0.3983, 0.8213, 0.7713], ["Te", "2i", 0.1507, 0.3222, 0.4692], ["O", "2i", 0.033, 0.7722, 0.7461], ["O", "2i", 0.0388, 0.1898, 0.9199], ["O", "2i", 0.2013, 0.581, 0.4991], ["O", "2i", 0.3192, 0.9921, 0.0258], ["O", "2i", 0.3582, 0.2573, 0.3701], ["O", "2i", 0.3742, 0.0046, 0.6876], ["O", "2i", 0.3999, 0.6186, 0.8364]], "relaxed_in": "r²SCAN", "starting_structure": "a measured one from the Crystallography Open Database"}, "ground_state": {"method": "r²SCAN", "program": "dft", "energy_above_hull_meV_per_atom": 0, "magnetic_order": "none"}, "notes_on_the_results": {"notes": ["The conduction band comes within 0.02 eV of its bottom at Γ too.", "Electrons, whose edge lies at the zone-boundary point k = (0, 0.5, −0.5): 17.1 mₑ at 3° from a, 74 at 14° from [011] and 1100 at 7° from [01−1], with a harmonic mean of 41.1. Their band comes within 0.02 eV of that edge at Γ, where the gap counts as direct. Their density-of-states mass, with all bands and valleys, is 22.8 mₑ. At the edge's own wavevector, the next band lies 0.03 eV higher. Among the states within 0.1 eV of the edge, that vertical distance falls to zero.", "HSE06 puts the conduction bottom at zone-boundary point k = (0.5, 0, −0.5), so the electrons' masses may differ from these."], "on_the_method": {"known_error": "We have no test on bands as narrow as its electrons' and holes', whose masses depend strongly on the functional, and whose real carriers often hop as small polarons."}}, "run_times": {"this_property": ["r²SCAN single point with band energies, 4 runs (21 atoms, 36 k-points): from 27 s (bands at 74 k-points) to 56 s (bands at 320 k-points) on 16 vCPUs (AMD EPYC), summing to 2.6 min.", "BoltzTraP2, band interpolation and Boltzmann transport (21 atoms, 11 bands, 337 irreducible k-points): 5 s on 4 vCPUs (AMD EPYC).", "Together these used 42 vCPU-minutes."]}}